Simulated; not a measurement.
{"material": "amorphous Er₂Zr₂O₇ on GaN", "family": "amorphous insulators on GaN and silicon carbide", "design": {"channel": "GaN", "host": "Er", "guest": "Zr", "share": 0.5, "nitrogen": 0}, "what": "band alignment of amorphous Er₂Zr₂O₇ on GaN(0001)", "method": "The line-up is the mean of 10 stacks in r²SCAN, and the insulator's edges are the median of 6 vibrating cells in dielectric-dependent PBE0. All were quenched with the learned potential PET-MAD. The channel's edges are HSE06's, with spin–orbit coupling. The code is our DFT code, but for the channel's lattice and spin–orbit shift and the permittivity, which are VASP's. The interfaces are abrupt, with no interlayer. A stack has a gap if r²SCAN gives it over 0.3 eV at its one k-point. The others are averaged in, and the barriers are unsound if they are the majority. The optical permittivity is from r²SCAN in VASP.", "check_against_measurements": {"summary": "Barriers for holes were compared with 18 photoemission values from three groups, mostly of simple oxides on GaN. A change of insulator within one group's values was 0.63 eV off, against 1.03 eV for predicting no change, but among the metal oxides alone it was hardly better than predicting no change. Barriers for electrons failed the same check (1.6 eV off, no better than no change), and oxynitrides, the interface's own dipole and the other properties are unchecked.", "properties": {"barrier for holes": {"bar": "missed, with an error in a change of 0.63 eV, where 0.5 was allowed and predicting no change gives 1.03", "least_change_taken_as_resolved": "0.65 eV"}}, "failed": {"barrier for electrons": "an error in a change of 1.63 eV, against a bar of 0.50 and 1.60 for predicting no change"}}, "known_limit": "Against 12 measured cases on GaN and SiC, ten of this method's conduction edges were within about 0.8 eV, as often high as low. MgO's was about 3 eV too low, and that of an oxide of Al and Ti 1.5 eV too high. So a change in the barrier for electrons between insulators was no better than predicting none. Where our DFT code holds a lanthanide's 4f shell in the core, it uses pslibrary's PAW files with an added f projector. That projector was set by agreement with VASP, so a repeat in VASP isn't wholly independent.", "caveats": ["The learned potential treated Er as Y. DFT has Er with its 4f shell in the core, so the edges leave out any 4f levels.", "By our own rule, a cell is partly crystallised if its cations' strongest Bragg peak is over half a perfect crystal's. Glassy ones have 0.15 to 0.4 of it, and some lie between.", "The hybrid's gaps of these glasses can miss those of real films by about 2 eV either way. Silica's is 9.9 eV against a measured 8.9 (Afanas'ev and Stesmans, 2000), and MgO's barriers on GaN are 2.3 eV for holes and 0.1 for electrons, against a measured 1.2 and 2.8 (Supardan and colleagues, 2019)."], "caution": "Some of these results are doubtful; see the notes after them.", "against_photoemission": "This very pair wasn't compared. In the check's ZrO₂ on GaN, the insulator's conduction edge over the channel's valence edge is 0.32 eV below one group's measured value, and the barrier for holes is 0.75 eV above one group's measured value. This design may miss by another amount.", "percent_of_stacks_with_a_gap": 100.0, "channel_gap_ev": 3.154, "values": {"electron_barrier_ev": 1.38, "hole_barrier_ev": 1.306, "insulator_gap_ev": 5.84, "density_g_cm3": 6.945, "optical_permittivity": 4.091}, "standard_errors_of_sampling": {"electron_barrier_ev": 0.111, "hole_barrier_ev": 0.094, "insulator_gap_ev": 0.086, "density_g_cm3": 0.038, "optical_permittivity": 0.018}, "partly_crystallised_but_counted_with_the_rest": {"stacks": "5 of 10", "cells_of_the_glass": "1 of 6"}, "definitions": "The barrier for holes is the channel's valence edge less the insulator's, and that for electrons is the insulator's conduction edge less the channel's. By our own rule, the glass's valence edge passes over one filled level for every 20 anions, which in oxides usually puts it 0.2 to 0.7 eV under the highest, and with nitrogen can put it further. Its conduction edge passes over up to as many empty levels that are spread over fewer than ten atoms.", "notes_on_the_results": {"caveats": ["Half or more of this design's stacks partly crystallised, so its mean barriers aren't those of a wholly amorphous insulator."]}, "run_times": ["r²SCAN and HSE06 on the channel's crystal in our DFT code (4 atoms): 11 s on 16 vCPUs (Intel Xeon).", "melt, quench and vibrations of the glass with PET-MAD, 6 runs (99 atoms): 2,040 to 2,109 s each on 4 vCPUs (AMD EPYC).", "r²SCAN relaxation of the glass in our DFT code, 6 runs (99 atoms): 225 to 814 s each on 16 vCPUs (AMD EPYC, Intel Xeon).", "levels of the glass in our DFT code, once with HSE06 and twice with dielectric-dependent PBE0, 6 runs (99 atoms): 215 to 430 s each on 16 vCPUs (AMD EPYC, Intel Xeon).", "melt and quench of the insulator on the channel with PET-MAD, 10 runs (276 atoms): 1,455 to 6,956 s each on 16 vCPUs (AMD EPYC).", "r²SCAN relaxation of the stack in our DFT code, 10 runs (366 atoms): 337 to 1,085 s each on 16 vCPUs (AMD EPYC, Intel Xeon)."]}